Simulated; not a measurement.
{"material": "W(110) on LaScO₃(001) (orthorhombic perovskite structure)", "family": "metal films on oxides and halides", "design": {"metal": "W(110)", "substrate": "LaScO3(001)"}, "interface": "W(110) on LaScO₃(001) (orthorhombic perovskite structure)", "metal_structure": "bcc", "model": "A clean film on a clean face, at 0 K. It is strained to a common cell with at least six of its atoms to a layer, and never to a smaller one or a multiple of that, even where the two lattices match, so it usually meets the face at many different sites. The work of adhesion is the work to part them, or twice the metal's surface energy if that is less. The contact angle follows from it by the Young–Dupré equation.", "method": "r²SCAN+rVV10 with PAW at 450 eV, in the DFT code. The learned potential PET-MAD searched for the face's reconstruction and the film's placing, and DFT relaxed the lowest that it found, with the ceramic's lower half held and the film's outer layers rigid. There is no dipole correction. Each material's crystal and surface energy, and an insulator's band edges, were calculated once beforehand, and aren't among this design's timed runs.", "check_against_measurements": {"summary": "The work of adhesion was compared with published wetting, mostly read at second hand (Harding 1970, Ogino 1973, Li 1992, Gladkikh 2015, and others). Nearly all is of liquid drops, whose works were divided by 0.78, the median ratio of the liquids' measured tensions to the calculated surface energies. On 46 pairs, changes were 0.73 J/m² off, against 0.84 for predicting none, but changes of substrate alone were no better than predicting none, and Fe, Co and Ni on silica came out about 1 J/m² too low. So the least change is supported only for a change of metal. A single contact angle, fitted to all pairs, does better, at 0.60. Pairs that reacted in the laboratory were left out, though some are allowed here, such as Ti on MgO. The angle was not scored, and the height and the barrier are unchecked. Three pairs that were found later, on Y₂O₃ and BaTiO₃, were missed by 0.4 to 0.6 J/m², and leave those figures nearly as they are. Only 16 of the listed crystals were compared, so the rest are unchecked, as are films of Sb, Bi and compounds.", "properties": {"work of adhesion": {"bar": "missed, with an error in a change of 0.73 J/m² where at most 0.45 was allowed, and 73% of signs right where 80% were needed", "least_change_taken_as_resolved": "0.8 J/m²"}}, "failed": {"a work of adhesion's change between two substrates": "an error in a change of 0.68 J/m², against a bar of 0.45 and 0.60 for predicting no change"}}, "work_of_adhesion_J_per_m2": 2.01, "work_to_part_J_per_m2": 2.01, "work_to_part_before_sides_relax_J_per_m2": 3.22, "work_to_part_by_PET_MAD_J_per_m2": 1.49, "given_back_as_sides_relax_J_per_m2": {"film": 0.18, "ceramic": 1.04}, "contact_angle_degrees": 119, "metal_surface_energy_J_per_m2": 3.91, "ceramic_surface_energy_mean_of_both_faces_J_per_m2": 1.52, "first_layer_above_highest_ceramic_atom_angstrom": 1.46, "first_layer_to_nearest_ceramic_atom": {"W–O": {"least_angstrom": 2.02, "mean_angstrom": 2.42, "film_atoms": 13, "film_atoms_near_the_least": 9, "near_means_within_angstrom": 0.35}, "W–La": {"least_angstrom": 3.13, "mean_angstrom": 3.52, "film_atoms": 13, "film_atoms_near_the_least": 7, "near_means_within_angstrom": 0.35}, "W–Sc": {"least_angstrom": 2.92, "mean_angstrom": 3.41, "film_atoms": 13, "film_atoms_near_the_least": 5, "near_means_within_angstrom": 0.35}}, "in_the_top_angstrom_of_a_cell_of_the_bare_face": "3 O, 2 La and 2 Sc", "area_angstrom2": 93.2, "film_principal_strains": [0.0599, -0.0424], "angle_as_laid_between_film_shortest_in_plane_bond_and_face_shortest_repeat_degrees": 40.0, "k_mesh": [3, 3, 1], "electron_barrier_with_HSE06_edges_eV": 1.77, "ceramic_HSE06_gap_on_its_mesh_eV": 5.86, "barrier_range_over_the_middle_atoms_eV": 0.57, "barrier_definition": "The bulk's HSE06 conduction edge, lined up on the electrostatic potential at the slab's middle atoms, less the slab's r²SCAN+rVV10 Fermi level. The range is the span of those atoms' line-ups. That span is between single sites of a thin, relaxed slab, and isn't the mean's error. In 173 test designs the innermost atoms alone moved the mean by at most about 0.25 eV.", "bulk_HSE06_and_r2SCAN_edges_seconds_on_16_CPUs": 309, "crystals": ["LaScO₃ is indexed in Pnma, with a = 5.776 Å, b = 8.071 Å, c = 5.665 Å, as DFT relaxed it. It started from the Crystallography Open Database's entry 1532823, which PET-MAD relaxed first."], "structure_relaxed_by_PET_MAD": {"cell_angstrom": [[5.776, 8.071, 0.0], [-5.776, 8.071, 0.0], [0.0, 0.0, 29.884]], "elements": ["O", "O", "O", "O", "O", "O", "La", "La", "Sc", "Sc", "Sc", "Sc", "La", "La", "O", "O", "O", "O", "O", "O", "O", "O", "O", "O", "O", "O", "La", "La", "Sc", "Sc", "Sc", "Sc", "La", "La", "O", "O", "O", "O", "O", "O", "O", "O", "O", "O", "O", "O", "La", "La", "Sc", "Sc", "Sc", "Sc", "La", "La", "O", "O", "O", "O", "O", "O", "O", "O", "O", "O", "O", "O", "La", "La", "Sc", "Sc", "Sc", "Sc", "La", "La", "O", "O", "O", "O", "O", "O", "W", "W", "W", "W", "W", "W", "W", "W", "W", "W", "W", "W", "W", "W", "W", "W", "W", "W", "W", "W", "W", "W", "W", "W", "W", "W", "W", "W", "W", "W", "W", "W", "W", "W", "W", "W", "W", "W", "W", "W", "W", "W", "W", "W", "W", "W", "W", "W", "W", "W", "W", "W"], "positions_angstrom": [[-2.062, 12.186, 5.5], [-2.062, 4.114, 5.5], [3.713, 8.003, 5.502], [-2.063, 8.003, 5.502], [0.271, 10.094, 5.806], [0.271, 2.022, 5.806], [2.697, 6.058, 6.321], [-3.078, 6.058, 6.321], [5.529, 8.155, 6.372], [-0.246, 8.155, 6.372], [-0.246, 3.96, 6.371], [-0.246, 12.032, 6.371], [-3.091, 10.094, 6.149], [2.684, 10.094, 6.149], [0.149, 6.058, 6.53], [0.149, 14.13, 6.53], [1.631, 3.757, 7.514], [1.631, 11.828, 7.514], [-4.145, 8.366, 7.516], [1.63, 8.366, 7.516], [-1.11, 11.755, 8.126], [-1.11, 3.684, 8.126], [-1.109, 8.428, 8.128], [4.666, 8.428, 8.128], [3.124, 6.056, 8.607], [-2.651, 6.056, 8.607], [0.253, 2.021, 9.157], [0.253, 10.093, 9.157], [-2.899, 8.07, 9.166], [2.876, 8.07, 9.166], [2.877, 4.042, 9.165], [2.877, 12.114, 9.165], [-0.192, 14.127, 9.18], [-0.192, 6.056, 9.18], [-3.073, 10.092, 9.693], [2.703, 10.092, 9.693], [1.18, 4.453, 10.339], [1.18, 12.525, 10.339], [1.18, 7.654, 10.339], [-4.596, 7.654, 10.339], [-1.722, 12.473, 10.888], [-1.731, 4.434, 10.885], [4.054, 7.651, 10.878], [-1.721, 7.67, 10.898], [-0.236, 10.082, 11.586], [-0.203, 2.019, 11.531], [2.669, 6.0, 11.929], [-3.116, 6.051, 11.949], [5.75, 8.058, 11.997], [-0.013, 8.049, 12.008], [-0.013, 4.052, 12.004], [-0.011, 12.117, 12.004], [-2.724, 10.083, 12.027], [3.095, 10.118, 12.055], [0.235, 6.054, 12.498], [0.216, 14.13, 12.467], [1.75, 3.601, 13.117], [1.671, 11.623, 13.267], [-4.114, 8.517, 13.302], [1.64, 8.59, 13.363], [-1.147, 11.915, 13.79], [-1.27, 3.696, 13.696], [-1.178, 8.257, 13.789], [4.538, 8.441, 13.691], [2.758, 6.097, 14.32], [-3.164, 6.041, 14.348], [0.223, 2.059, 14.71], [0.116, 10.133, 14.716], [-2.811, 8.032, 14.936], [2.975, 8.041, 14.87], [2.918, 4.1, 14.967], [2.905, 12.149, 14.957], [0.095, 14.059, 14.82], [0.134, 6.119, 14.858], [-2.787, 10.087, 15.402], [3.128, 10.142, 15.846], [0.973, 4.099, 15.604], [0.999, 12.1, 15.999], [1.313, 7.842, 16.27], [-5.025, 8.134, 16.26], [-2.981, 17.031, 17.659], [-2.028, 19.434, 17.75], [-1.328, 21.982, 17.755], [-0.314, 24.484, 17.651], [-0.763, 15.112, 17.7], [0.178, 17.62, 17.838], [0.976, 20.116, 17.588], [-3.797, 14.491, 17.776], [-5.248, 18.888, 17.811], [-4.306, 21.267, 17.756], [2.255, 15.667, 17.744], [3.311, 18.192, 17.428], [-1.693, 12.69, 17.781], [-4.536, 16.678, 19.914], [-3.631, 19.146, 19.92], [-2.735, 21.638, 19.936], [-1.874, 24.15, 19.911], [-2.322, 14.832, 19.927], [-1.416, 17.293, 19.922], [-0.527, 19.788, 19.933], [0.365, 22.26, 19.889], [-0.982, 10.462, 19.913], [-0.084, 12.963, 19.938], [0.808, 15.42, 19.952], [1.71, 17.93, 19.891], [2.586, 20.381, 19.912], [-2.976, 16.986, 22.148], [-2.087, 19.47, 22.148], [-1.198, 21.953, 22.148], [-0.31, 24.437, 22.148], [-0.754, 15.124, 22.148], [0.134, 17.607, 22.148], [1.023, 20.091, 22.148], [-3.864, 14.503, 22.148], [-5.197, 18.849, 22.148], [-4.308, 21.332, 22.148], [2.356, 15.745, 22.148], [3.244, 18.228, 22.148], [-1.643, 12.64, 22.148], [-4.531, 16.676, 24.384], [-3.642, 19.16, 24.384], [-2.754, 21.643, 24.384], [-1.865, 24.126, 24.384], [-2.309, 14.813, 24.384], [-1.421, 17.297, 24.384], [-0.532, 19.78, 24.384], [0.357, 22.264, 24.384], [-0.976, 10.467, 24.384], [-0.088, 12.951, 24.384], [0.801, 15.434, 24.384], [1.689, 17.918, 24.384], [2.578, 20.401, 24.384]]}, "structure_relaxed_by_DFT": {"cell_angstrom": [[5.776, 8.071, 0.0], [-5.776, 8.071, 0.0], [0.0, 0.0, 29.884]], "elements": ["O", "O", "O", "O", "O", "O", "La", "La", "Sc", "Sc", "Sc", "Sc", "La", "La", "O", "O", "O", "O", "O", "O", "O", "O", "O", "O", "O", "O", "La", "La", "Sc", "Sc", "Sc", "Sc", "La", "La", "O", "O", "O", "O", "O", "O", "O", "O", "O", "O", "O", "O", "La", "La", "Sc", "Sc", "Sc", "Sc", "La", "La", "O", "O", "O", "O", "O", "O", "O", "O", "O", "O", "O", "O", "La", "La", "Sc", "Sc", "Sc", "Sc", "La", "La", "O", "O", "O", "O", "O", "O", "W", "W", "W", "W", "W", "W", "W", "W", "W", "W", "W", "W", "W", "W", "W", "W", "W", "W", "W", "W", "W", "W", "W", "W", "W", "W", "W", "W", "W", "W", "W", "W", "W", "W", "W", "W", "W", "W", "W", "W", "W", "W", "W", "W", "W", "W", "W", "W", "W", "W", "W", "W"], "positions_angstrom": [[-2.062, 12.186, 5.5], [-2.062, 4.114, 5.5], [3.713, 8.003, 5.502], [-2.063, 8.003, 5.502], [0.271, 10.094, 5.806], [0.271, 2.022, 5.806], [2.697, 6.058, 6.321], [-3.078, 6.058, 6.321], [5.529, 8.155, 6.372], [-0.246, 8.155, 6.372], [-0.246, 3.96, 6.371], [-0.246, 12.032, 6.371], [-3.091, 10.094, 6.149], [2.684, 10.094, 6.149], [0.149, 6.058, 6.53], [0.149, 14.13, 6.53], [1.631, 3.757, 7.514], [1.631, 11.828, 7.514], [-4.145, 8.366, 7.516], [1.63, 8.366, 7.516], [-1.11, 11.755, 8.126], [-1.11, 3.684, 8.126], [-1.109, 8.428, 8.128], [4.666, 8.428, 8.128], [3.124, 6.056, 8.607], [-2.651, 6.056, 8.607], [0.253, 2.021, 9.157], [0.253, 10.093, 9.157], [-2.899, 8.07, 9.166], [2.876, 8.07, 9.166], [2.877, 4.042, 9.165], [2.877, 12.114, 9.165], [-0.192, 14.127, 9.18], [-0.192, 6.056, 9.18], [-3.073, 10.092, 9.693], [2.703, 10.092, 9.693], [1.18, 4.453, 10.339], [1.18, 12.525, 10.339], [1.18, 7.654, 10.339], [-4.596, 7.654, 10.339], [-1.701, 12.498, 10.855], [-1.716, 4.437, 10.859], [4.06, 7.664, 10.868], [-1.711, 7.662, 10.877], [-0.183, 10.076, 11.536], [-0.175, 2.014, 11.516], [2.682, 6.005, 11.958], [-3.095, 6.046, 11.972], [5.773, 8.056, 12.009], [-0.001, 8.05, 12.012], [0.006, 4.048, 12.01], [0.001, 12.106, 12.007], [-2.68, 10.09, 12.077], [3.127, 10.103, 12.058], [0.212, 6.056, 12.503], [0.208, 14.118, 12.484], [1.767, 3.618, 13.094], [1.711, 11.638, 13.229], [-4.083, 8.49, 13.272], [1.686, 8.553, 13.303], [-1.16, 11.809, 13.714], [-1.242, 3.715, 13.678], [-1.183, 8.335, 13.75], [4.569, 8.415, 13.682], [2.853, 6.078, 14.306], [-3.05, 6.049, 14.336], [0.251, 2.06, 14.727], [0.194, 10.105, 14.733], [-2.813, 8.056, 14.934], [2.974, 8.039, 14.85], [2.946, 4.095, 14.967], [2.896, 12.141, 14.923], [0.068, 14.073, 14.838], [0.048, 6.055, 14.877], [-2.896, 10.084, 15.396], [3.016, 10.108, 15.717], [1.01, 4.109, 15.587], [1.013, 12.144, 15.924], [1.283, 7.825, 16.201], [-5.035, 8.143, 16.233], [-3.066, 17.052, 17.621], [-2.091, 19.448, 17.712], [-1.372, 21.98, 17.728], [-0.378, 24.484, 17.63], [-0.85, 15.138, 17.669], [0.096, 17.631, 17.803], [0.973, 20.099, 17.598], [-3.893, 14.511, 17.754], [-5.302, 18.905, 17.78], [-4.359, 21.29, 17.74], [2.201, 15.691, 17.72], [3.242, 18.237, 17.447], [-1.737, 12.685, 17.75], [-4.595, 16.699, 19.865], [-3.679, 19.161, 19.885], [-2.79, 21.653, 19.901], [-1.93, 24.165, 19.86], [-2.376, 14.845, 19.872], [-1.481, 17.303, 19.881], [-0.58, 19.794, 19.883], [0.307, 22.27, 19.852], [-1.044, 10.471, 19.884], [-0.142, 12.97, 19.91], [0.759, 15.427, 19.893], [1.649, 17.938, 19.851], [2.532, 20.392, 19.878], [-3.025, 16.998, 22.102], [-2.136, 19.481, 22.102], [-1.248, 21.965, 22.102], [-0.359, 24.448, 22.102], [-0.804, 15.135, 22.102], [0.085, 17.618, 22.102], [0.974, 20.102, 22.102], [-3.914, 14.514, 22.102], [-5.246, 18.86, 22.102], [-4.358, 21.344, 22.102], [2.306, 15.756, 22.102], [3.195, 18.239, 22.102], [-1.692, 12.652, 22.102], [-4.58, 16.687, 24.338], [-3.692, 19.171, 24.338], [-2.803, 21.654, 24.338], [-1.914, 24.138, 24.338], [-2.359, 14.824, 24.338], [-1.47, 17.308, 24.338], [-0.582, 19.792, 24.338], [0.307, 22.275, 24.338], [-1.026, 10.478, 24.338], [-0.137, 12.962, 24.338], [0.751, 15.445, 24.338], [1.64, 17.929, 24.338], [2.528, 20.412, 24.338]]}, "notes_on_the_results": {"warnings": ["The ceramic's top, from which the height is taken, is at its highest O, and 0.54 Å above the bare face's. Of the atoms in its outer 1 Å, 4 of 6 O have risen by 0.23 to 0.54 Å, 2 of 4 Sc have risen by 0.11 to 0.14 Å, 1 of 6 O has sunk by 0.10 Å and 2 of 4 La have sunk by 0.29 to 0.30 Å. The rest have kept their heights within 0.1 Å."]}, "run_times": ["search of a film's placings with PET-MAD (132 atoms): 133 s on 16 vCPUs (AMD EPYC).", "r²SCAN+rVV10 relaxation of a slab, 5 runs (52 to 132 atoms): 47 to 1,499 s each on 16 vCPUs (AMD EPYC, Intel Xeon).", "r²SCAN+rVV10 levels of a slab (132 atoms): 111 s on 16 vCPUs (AMD EPYC)."]}